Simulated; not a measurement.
{"formula": "CsHoZnTe3", "space_group": "Cmcm", "property": "an insulator's quasiparticle gap, as photoemission measures it", "method": {"name": "G₀W₀, starting from the crystal as relaxed in r²SCAN+rVV10", "program": "dft", "settings": {"start": "r²SCAN"}, "as_run": ["G₀W₀ from r²SCAN, by the DFT code, on the structure that r²SCAN+rVV10 relaxed in the DFT code, with the screening's full dependence on frequency and without spin–orbit coupling or phonons."], "by_quantity": ["band gap, least direct gap: G₀W₀ from r²SCAN"], "in_general": "One step of many-body perturbation theory corrects a starting functional's band edges for screened exchange and correlation. Excitons, phonons and spin–orbit coupling, which usually lower absorption edges, are left out. Started from r²SCAN it averaged 0.1 eV above 24 simple solids' measured gaps, and started from HSE06 0.3, scattering by 0.2. From r²SCAN, shallow filled d levels left gaps too narrow, by 1.4 eV in CuCl and 0.5 in ZnO, probably partly because our basis is incomplete. The DFT code calculates the quasiparticle levels. Our own scripts extrapolate them in plane waves and k-points, interpolate the corrections onto the crystal's denser bands, and for heavy atoms may estimate spin–orbit coupling from its effect in r²SCAN.", "caveats": ["Our PAW files hold the 4f electrons of Ho in the core, as those of a trivalent ion, so its 4f moments and levels are left out unless a method treats that shell by name."]}, "notes": ["G₀W₀ from r²SCAN, by the DFT code, on the structure that r²SCAN+rVV10 relaxed in the DFT code, with the screening's full dependence on frequency and without spin–orbit coupling or phonons.", "The 4f electrons of Ho are held in the core, so this is the gap between the other bands, and any 4f level inside it is missed. There is no harder PAW file with that core, so every run has the usual one for Ho. Spin–orbit coupling on Te can narrow the gap by tenths of an eV or more where its p or d states form a band edge, above all a degenerate one, and any change that the coupling has been found to make in this crystal's gap by another method is a guide to how much."], "structure": {"cell": {"a": 4.364, "b": 16.744, "c": 11.568}, "sites": [["Cs", "4c", 0, 0.2554, 0.25], ["Ho", "4a", 0, 0, 0], ["Zn", "4c", 0, 0.5402, 0.25], ["Te", "4c", 0, 0.9419, 0.25], ["Te", "8f", 0, 0.3775, 0.5562]], "relaxed_in": "r²SCAN+rVV10", "starting_structure": "a measured one from the Crystallography Open Database"}, "values": {"band_gap_by_G₀W₀_from_r²SCAN_in_eV": 2.72, "least_direct_gap_by_G₀W₀_from_r²SCAN_in_eV": 2.72, "excess_of_the_least_direct_gap_over_the_band_gap_by_G₀W₀_from_r²SCAN_in_eV": 0}, "notes_on_the_results": {"notes": ["Band gap by G₀W₀: 2.72 eV, direct, at Γ. Other k-points, in another valley or along a flat band, lie so near an edge in energy that whether the gap is direct is too close to tell. Taken at face value, the conduction band is 0.01 eV higher at the zone-boundary point k = (0, 1, 0) than at Γ. Here k is in the reciprocal axes of the conventional cell.", "In r²SCAN without rVV10, G₀W₀'s two edge states lie 1.73 eV apart. With bare exact exchange in place of r²SCAN's exchange and correlation they would lie 7.5 eV apart, so screening takes back 4.7 eV. The quasiparticles' weights Z are 0.78 at the top and 0.79 at the bottom.", "Convergence: 20 k-points, with the screening and the empty bands cut off at 100 eV, give an unconverged 2.55 eV. Extrapolating the mesh, from 10 and 20 points, changes that by +0.02 eV. Extrapolating the basis, by runs with harder PAW files and cutoffs of up to 260 eV on a coarser mesh, and by a remainder that is fitted to higher cutoffs in small cells, changes it by +0.16 eV. The numerical error is about ±0.06 eV, mostly from the basis."], "on_the_method": {"caveats": ["The numerical error is about ±0.06 eV, mostly from the basis."], "uncertainty_of_the_calculation": {"band gap": "0.06 eV"}}}, "run_times": {"this_calculation": ["G₀W₀@r²SCAN quasiparticle energies with their ground state, 3 runs (12 atoms): from 42 s (4 k-points, 1,040 bands, 100 eV screening cutoff) to 1.7 min (4 k-points, 1,121 bands, 105 eV screening cutoff) on 4 vCPUs (AMD EPYC), summing to 3.9 min.", "G₀W₀@r²SCAN quasiparticle energies with their ground state, 2 runs (12 atoms): 29 s (20 k-points, 1,040 bands, 100 eV screening cutoff) and 56 s (4 k-points, 2,122 bands, 165 eV screening cutoff) on 16 vCPUs (AMD EPYC).", "G₀W₀@r²SCAN quasiparticle energies with their ground state (12 atoms, 4 k-points, 4,111 bands, 260 eV screening cutoff): 1.8 min on 60 vCPUs (AMD EPYC).", "r²SCAN+rVV10 single point with band energies (12 atoms, 24 k-points, bands at 8 k-points): 14 s on 4 vCPUs (AMD EPYC).", "Together these used 2.5 vCPU-hours."]}}